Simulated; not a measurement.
{"formula": "Hg2SnS2Br2", "space_group": "P2_1/c", "property": "Mössbauer parameters", "of": {"nucleus": "119Sn"}, "method": {"name": "r²SCAN+rVV10", "program": "dft", "known_error": "In our tests its isomer shifts missed 27 measured ones by 0.12 mm/s on average, and its splittings were typically a quarter off, and too large for tin(II)."}, "notes": ["The parameters are for atoms at rest. Velocities are for the γ ray of 23.87 keV. The splitting has the sign of eQVzz, for the excited level's tabulated quadrupole moment Q of −132 mb (Stone, IAEA, INDC(NDS)-0833, 2021).", "The isomer shift is against CaSnO₃ or SnO₂, from the density at the nucleus by a straight line that is fitted to the measured shifts of 27 sites. How well it ranks similar crystals hasn't been tested.", "Spin–orbit coupling is left out, which can move the gradients at and beside Hg and Sn. In our tests it moved some heavy elements' by next to nothing, and Bi's in Bi₂Se₃ by over half.", "The remaining notes are on the crystal's structure and ground state.", "The gap in r²SCAN+rVV10 is typically 20 to 30% too narrow, by our tests."], "caution": "The crystal's structure or ground state is in some doubt; see the notes after the results.", "structure": {"cell": {"a": 9.296, "b": 8.065, "c": 12.506, "beta": 123.79}, "sites": [["Hg", "4e", 0.0845, 0.1806, 0.1249], ["Hg", "4e", 0.2643, 0.0567, 0.8898], ["Sn", "4e", 0.3555, 0.5859, 0.0791], ["S", "4e", 0.2027, 0.5844, 0.5254], ["S", "4e", 0.3543, 0.1889, 0.7678], ["Br", "4e", 0.0535, 0.1084, 0.3795], ["Br", "4e", 0.3956, 0.6744, 0.8786]], "relaxed_in": "r²SCAN+rVV10", "starting_structure": "a calculated one from the Materials Project"}, "values": {"sites": {"Sn": {"isomer_shift_mm_per_s": 4.0, "quadrupole_splitting_mm_per_s": 0.21, "Vzz_1e21_V_per_m2": -2.44, "asymmetry": 0.28, "Vzz_axis": "at 42° to its shortest bond (to Br)"}}}, "ground_state": {"method": "r²SCAN+rVV10", "program": "dft", "energy_above_hull_meV_per_atom": 8, "magnetic_order": "none"}, "notes_on_the_results": {"notes": ["By Löwdin's projections, Sn's valence shell holds 1.94 s and 1.53 p electrons, of which the p orbital along the axis of Vzz holds 0.53 electrons, and the two across it 0.50 each on average. These counts move charge from anions to cations, so they compare only between sites with like neighbours, and to about 0.03 electron. In our tests an imbalance of under 0.2 electron followed the gradient poorly. In a few test crystals an s electron was worth about +3.6 mm/s of shift, and a p electron −0.4.", "The remaining notes are on the crystal's structure and ground state.", "Learned potentials relaxed some other structures of this formula and put them higher, and DFT didn't calculate them, so one may still be lower."]}, "run_times": {"this_property": ["r²SCAN+rVV10 single point with electric field gradients (28 atoms, 54 k-points): 33 s on 16 vCPUs (AMD EPYC).", "r²SCAN+rVV10 single point (28 atoms, 54 k-points): 38 s on 16 vCPUs (AMD EPYC).", "Together these used 19 vCPU-minutes."]}}